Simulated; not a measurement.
{"formula": "BaNi4P2", "space_group": "R-3m", "property": "Bader charges", "method": {"name": "r²SCAN, with Bader's analysis of the density", "program": "our DFT code", "known_error": "In our tests on over 100 crystals, our DFT code's and VASP's mean charges of an element differed by 0.01 e in the median, and by about 0.3 e at most, in perchlorates, where our DFT code's match a calculation with all the electrons."}, "notes": ["Sites are numbered by element in the order of the structure's list, and are given only where an element's atoms differ by 0.05 e or more.", "A Bader charge is not an oxidation state: in a salt it's usually smaller, and in an alloy it also counts how the atoms share the space.", "Our own script averages the atoms' charges, and gives any maximum of the density on a bond between two like atoms of a non-metal or metalloid to those atoms.", "Electrons between the atoms, as in an electride, count as an atom's unless the density has a maximum there."], "values": {"mean_charges_e": {"Ba": 1.18, "Ni": 0.06, "P": -0.71}, "charges_of_unlike_sites_e": {"Ni1": 0.13, "Ni2": -0.01}, "mean_basin_volumes_Å3": {"Ba": 25.7, "Ni": 11.4, "P": 17.6}}, "structure": {"cell": {"a": 3.898, "c": 24.284}, "sites": [["Ba", "3a", 0, 0, 0], ["Ni", "6c", 0, 0, 0.1447], ["Ni", "6c", 0, 0, 0.444], ["P", "6c", 0, 0, 0.2357]], "relaxed_in": "r²SCAN", "starting_structure": "a calculated one from the Alexandria database"}, "ground_state": {"method": "r²SCAN", "program": "our DFT code", "energy_above_hull_meV_per_atom": 101, "magnetic_order": "none"}, "run_times": {"this_property": ["Our DFT code, r²SCAN single point with Bader charges (7 atoms, 968 k-points): 39 s on 4 vCPUs (Intel Xeon)."]}}